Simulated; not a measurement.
{"material": "amorphous SiO₂/largely crystalline HfO₂ with an oxide layer of 75% Pb and 25% Ta", "family": "dipole layers between amorphous silica and largely crystalline hafnia", "design": {"dopant": "Pb", "codopant": "Ta", "share": 25}, "added_cations_1e14_per_cm2": {"Pb": 5.44, "Ta": 1.81}, "method": "Learned potentials made this structure. NEP89 quenched the two films, and PET-MAD relaxed them, and then, with every mass set to 25 u, melted the middle of the stack at 5000 K, held it at 3200 K for 4.5 ps, cooled it to 1400 K in 9 ps and then to 100 K, and relaxed it. r²SCAN at 500 eV (PAW, Γ point, dipole correction) then relaxed it for up to 12 steps, towards 0.12 eV/Å. Atoms tagged 0 stayed where the potentials put them, and those tagged 2 moved as one body. The undoped stacks' and crystalline oxides' values were calculated beforehand in the DFT code, with the same PAW files. A threshold shift is the vacuum step of a blank, which is the same stack with a layer of HfO₂, less this stack's.", "check_against_measurements": "This method missed its check: for six elements, differences between mean shifts were 0.32 V off, where 0.25 was allowed and predicting no change gives 0.44. That supports a large change's direction, and not its size. The other quantities are unchecked. No measured shift was compared for Pb.", "limits": "There is no silicon channel, gate metal or fixed charge, and the layer was put at the interface by hand. The potentials have no explicit long-range electrostatics. PET-MAD's energies favour large dipoles more than r²SCAN's do, so it probably exaggerates differences between layers. The slab's free faces can set its gap. The melt's height is fixed by an assumed volume for each oxide, which the added thickness mostly repeats.", "note": "This is one small glass. Its step scatters from glass to glass by 0.6 to 1.2 V, depending on the layer, so only the mean of many is a prediction. A state's shares are as the DFT code divides it among the atoms, and another division would give other shares.", "zero_of_the_shifts": "The blank only adds HfO₂ to HfO₂, which should shift nothing, yet its vacuum step lies 0.26 ± 0.05 V from that of the stack with no layer, for an unknown cause. So the zero of these shifts is unsure by about that much, and those from the blank were mostly more negative than the measured ones.", "threshold_shift_of_all_cells_V": {"mean": -0.718, "standard_error": 0.073, "cells": 128, "mean_from_the_stack_with_no_layer": -0.453}, "r2SCAN": {"vacuum_step_hafnia_less_silica_eV": 0.424, "slab_gap_eV": 3.044, "highest_filled_state_shares": {"O": 0.94, "Si": 0.0, "Hf": 0.06, "Ta": 0.0, "Pb": 0.0}, "lowest_empty_state_shares": {"O": 0.4, "Si": 0.02, "Hf": 0.01, "Ta": 0.01, "Pb": 0.56}, "threshold_shift_V": -0.878, "largest_force_left_eV_per_angstrom": 0.687, "dopants": {"Pb": {"effective_coordination_number": 4.35, "oxygen_bond_angstrom": 2.442, "share_of_its_oxygens_on_Si": 0.58, "share_of_its_oxygens_on_Hf": 0.46}, "Ta": {"effective_coordination_number": 5.06, "oxygen_bond_angstrom": 1.948, "share_of_its_oxygens_on_Si": 0.33, "share_of_its_oxygens_on_Hf": 0.44}}, "Si_O_Si_bridges": 41, "oxygens_on_one_Si": 14, "O_O_bonds": 0}, "structure_from_the_learned_potentials": {"cell_angstrom": [10.5, 10.5, 30.0], "elements": "O O Si Si Si O O O Si O O Si O O Si O Si O Si Si O O O O O Si O Si O O O O Si O Si Si O O Si O O O O Si O O O O O O Si O O Si O O O O O O Si O Si O Si Si O O O Si Si O O O O O O O Hf O O Hf O Hf O Hf Hf O Hf O Hf Hf O O Hf O O O Hf O O O O O O Hf O O Hf O O Hf O O Hf O Hf O Hf O Hf Hf Hf O Hf O Hf O O O Hf O O O O O O O O O Hf O O Hf Ta O O O O O O O O Pb Pb Pb O Pb Pb Pb Ta O O", "tags": "1110001110011001101110100001111000000010001001111010111100111110101110002211112111212211122112112221222112211121111121111221221112121211221111121111111111111111111", "positions_angstrom": [[3.719, 0.538, 10.364], [9.302, 0.232, 11.058], [0.754, 6.101, 11.222], [5.177, 0.056, 7.004], [10.236, 8.836, 7.39], [8.065, 0.122, 8.703], [1.958, 3.284, 13.312], [7.536, 3.377, 18.654], [6.076, 2.768, 11.703], [1.141, 4.42, 7.784], [4.697, 5.555, 5.823], [1.173, 3.084, 11.9], [0.127, 1.924, 12.271], [2.021, 5.082, 5.419], [1.091, 3.98, 6.217], [1.924, 6.668, 12.176], [7.095, 9.714, 14.539], [6.965, 6.523, 6.967], [8.913, 9.821, 9.809], [4.68, 4.023, 9.363], [1.154, 6.284, 9.637], [5.476, 10.496, 8.567], [8.083, 6.521, 9.397], [4.266, 1.364, 6.605], [8.49, 2.088, 6.974], [3.159, 6.142, 5.949], [2.283, 10.496, 5.633], [5.073, 1.096, 9.654], [0.503, 4.504, 11.512], [2.015, 2.58, 10.565], [4.871, 7.417, 12.956], [9.384, 10.019, 6.594], [2.674, 8.983, 6.147], [4.204, 9.258, 6.725], [2.622, 1.268, 6.617], [8.585, 3.684, 6.631], [8.774, 4.814, 7.811], [2.877, 6.382, 7.536], [2.283, 1.138, 9.825], [6.706, 0.15, 6.398], [2.934, 7.616, 5.265], [1.292, 8.655, 6.979], [0.703, 9.821, 12.939], [8.154, 0.487, 7.125], [1.854, 2.555, 6.039], [8.027, 8.705, 10.559], [3.254, 4.769, 9.491], [6.119, 10.48, 13.475], [5.37, 4.024, 10.849], [9.471, 7.399, 7.197], [4.954, 1.048, 13.854], [7.084, 4.106, 6.04], [7.258, 6.581, 11.904], [0.198, 0.354, 11.844], [6.253, 1.516, 10.655], [6.403, 9.537, 15.984], [10.009, 3.853, 5.784], [5.543, 4.683, 8.187], [8.943, 2.473, 16.649], [9.819, 6.847, 11.408], [8.322, 7.153, 10.846], [6.421, 5.724, 14.171], [7.964, 3.656, 17.099], [2.164, 1.002, 8.177], [6.42, 7.061, 13.247], [2.068, 5.464, 8.6], [3.7, 3.868, 15.186], [4.506, 2.466, 8.969], [7.422, 3.214, 12.374], [8.352, 6.4, 7.829], [6.032, 5.204, 6.713], [10.206, 9.215, 8.971], [9.372, 3.441, 23.09], [1.866, 10.302, 22.471], [10.032, 1.905, 21.149], [7.527, 1.108, 20.752], [2.349, 5.35, 20.806], [0.958, 4.311, 15.933], [3.308, 8.702, 22.92], [5.361, 1.64, 15.294], [4.608, 7.062, 19.215], [6.287, 7.69, 20.487], [9.95, 8.786, 24.735], [5.973, 3.769, 21.949], [1.897, 1.707, 24.396], [3.078, 1.665, 22.733], [0.947, 7.067, 20.617], [4.879, 5.732, 21.708], [6.009, 10.12, 17.831], [4.126, 3.484, 22.886], [8.683, 1.523, 22.885], [0.743, 0.253, 20.755], [0.1, 8.866, 20.441], [6.807, 4.858, 23.631], [5.97, 0.128, 21.818], [0.683, 1.386, 15.552], [9.763, 7.136, 22.849], [7.209, 7.848, 24.661], [5.934, 6.722, 23.71], [2.556, 3.55, 19.143], [9.877, 10.277, 22.595], [1.501, 3.658, 22.597], [1.978, 8.753, 24.55], [6.686, 2.172, 22.822], [10.047, 3.547, 19.175], [0.623, 7.028, 24.31], [1.72, 6.917, 22.611], [2.461, 0.074, 19.309], [3.629, 1.831, 19.407], [2.06, 1.894, 20.949], [1.889, 5.133, 24.619], [4.038, 5.108, 19.599], [9.837, 9.115, 17.109], [6.649, 3.727, 16.152], [8.676, 5.128, 19.489], [6.899, 6.054, 19.425], [8.716, 5.345, 22.851], [7.854, 8.962, 20.896], [1.012, 3.656, 20.546], [7.947, 0.399, 18.011], [8.71, 1.866, 19.428], [3.02, 5.278, 22.911], [0.508, 3.49, 24.29], [1.841, 7.312, 18.763], [8.379, 8.645, 23.256], [9.892, 1.525, 24.578], [9.485, 0.53, 16.368], [10.229, 5.365, 21.012], [8.475, 0.037, 14.792], [7.376, 10.438, 23.254], [3.346, 8.693, 19.12], [9.913, 5.316, 24.631], [5.266, 9.576, 19.94], [5.393, 8.493, 22.473], [8.569, 5.178, 17.25], [2.794, 8.317, 21.027], [3.938, 6.869, 23.971], [4.304, 0.126, 23.158], [4.528, 1.385, 21.102], [7.378, 6.92, 22.209], [8.992, 9.064, 19.037], [2.97, 2.022, 16.682], [9.634, 6.984, 19.058], [0.684, 10.375, 24.184], [4.775, 3.044, 16.503], [4.933, 2.269, 12.762], [4.166, 9.328, 17.399], [10.136, 0.439, 19.015], [7.076, 8.442, 18.491], [5.126, 1.578, 18.01], [3.489, 0.347, 13.952], [7.339, 8.238, 13.91], [7.835, 4.338, 21.199], [8.193, 4.417, 13.941], [2.526, 10.258, 15.911], [0.212, 6.846, 17.019], [4.61, 4.588, 17.679], [3.849, 5.356, 12.933], [2.738, 9.033, 12.218], [6.249, 6.486, 17.196], [1.856, 2.965, 15.264], [1.287, 0.135, 10.592], [5.048, 3.551, 20.135]]}, "structure_after_r2SCAN": {"cell_angstrom": [10.5, 10.5, 30.0], "elements": "O O Si Si Si O O O Si O O Si O O Si O Si O Si Si O O O O O Si O Si O O O O Si O Si Si O O Si O O O O Si O O O O O O Si O O Si O O O O O O Si O Si O Si Si O O O Si Si O O O O O O O Hf O O Hf O Hf O Hf Hf O Hf O Hf Hf O O Hf O O O Hf O O O O O O Hf O O Hf O O Hf O O Hf O Hf O Hf O Hf Hf Hf O Hf O Hf O O O Hf O O O O O O O O O Hf O O Hf Ta O O O O O O O O Pb Pb Pb O Pb Pb Pb Ta O O", "tags": "1110001110011001101110100001111000000010001001111010111100111110101110002211112111212211122112112221222112211121111121111221221112121211221111121111111111111111111", "positions_angstrom": [[3.698, 0.553, 10.346], [9.31, 0.181, 11.107], [0.72, 6.144, 11.177], [5.177, 0.056, 7.004], [10.236, 8.836, 7.39], [8.065, 0.122, 8.703], [1.995, 3.386, 13.18], [7.195, 3.958, 18.296], [6.093, 2.827, 11.708], [1.141, 4.42, 7.784], [4.697, 5.555, 5.823], [1.155, 3.151, 11.827], [0.12, 1.983, 12.212], [2.021, 5.082, 5.419], [1.091, 3.98, 6.217], [1.869, 6.729, 12.125], [6.992, 9.957, 14.381], [6.965, 6.523, 6.967], [8.924, 9.837, 9.812], [4.679, 4.031, 9.358], [1.146, 6.321, 9.595], [5.476, 10.496, 8.567], [8.06, 6.506, 9.386], [4.266, 1.364, 6.605], [8.49, 2.088, 6.974], [3.159, 6.142, 5.949], [2.283, 10.496, 5.633], [5.061, 1.108, 9.655], [0.446, 4.546, 11.412], [1.995, 2.619, 10.499], [4.795, 7.734, 12.651], [9.384, 10.019, 6.594], [2.674, 8.983, 6.147], [4.204, 9.258, 6.725], [2.622, 1.268, 6.617], [8.585, 3.684, 6.631], [8.774, 4.814, 7.811], [2.877, 6.382, 7.536], [2.264, 1.162, 9.817], [6.706, 0.15, 6.398], [2.934, 7.616, 5.265], [1.292, 8.655, 6.979], [0.758, 9.93, 12.993], [8.154, 0.487, 7.125], [1.854, 2.555, 6.039], [7.983, 8.724, 10.48], [3.251, 4.773, 9.488], [6.011, 10.741, 13.341], [5.416, 4.067, 10.806], [9.471, 7.399, 7.197], [4.827, 1.233, 13.848], [7.084, 4.106, 6.04], [7.204, 6.673, 11.862], [0.217, 0.402, 11.856], [6.204, 1.535, 10.691], [6.198, 9.714, 15.752], [10.009, 3.853, 5.784], [5.543, 4.683, 8.187], [8.826, 2.981, 16.477], [9.783, 6.896, 11.369], [8.295, 7.191, 10.804], [6.136, 6.007, 14.005], [7.782, 4.173, 16.786], [2.164, 1.002, 8.177], [6.283, 7.332, 13.078], [2.068, 5.464, 8.6], [3.662, 4.109, 14.924], [4.509, 2.475, 8.957], [7.464, 3.271, 12.326], [8.352, 6.4, 7.829], [6.032, 5.204, 6.713], [10.206, 9.215, 8.971], [9.015, 4.087, 22.744], [1.509, 10.947, 22.125], [9.679, 2.526, 20.784], [7.193, 1.701, 20.401], [2.001, 6.01, 20.476], [0.814, 4.651, 15.563], [2.952, 9.348, 22.573], [5.131, 1.706, 15.371], [4.24, 7.667, 18.81], [5.876, 8.281, 20.16], [9.594, 9.431, 24.388], [5.619, 4.413, 21.624], [1.54, 2.352, 24.05], [2.721, 2.311, 22.387], [0.598, 7.696, 20.296], [4.539, 6.408, 21.332], [5.61, 10.697, 17.42], [3.769, 4.129, 22.54], [8.326, 2.168, 22.539], [0.402, 0.874, 20.4], [-0.27, 9.486, 20.135], [6.45, 5.503, 23.284], [5.604, 0.775, 21.461], [0.667, 1.627, 15.474], [9.406, 7.781, 22.502], [6.852, 8.494, 24.315], [5.577, 7.367, 23.363], [2.185, 4.246, 18.824], [9.52, 10.922, 22.248], [1.144, 4.303, 22.25], [1.621, 9.399, 24.204], [6.311, 2.79, 22.439], [9.686, 4.179, 18.854], [0.266, 7.674, 23.963], [1.363, 7.563, 22.265], [2.066, 0.683, 18.997], [3.195, 2.457, 19.02], [1.695, 2.55, 20.586], [1.532, 5.778, 24.273], [3.692, 5.721, 19.261], [9.606, 9.586, 16.905], [6.527, 4.007, 15.759], [8.309, 5.733, 19.174], [6.535, 6.649, 19.107], [8.36, 5.991, 22.504], [7.468, 9.576, 20.582], [0.652, 4.31, 20.217], [7.611, 0.901, 17.658], [8.368, 2.46, 19.086], [2.663, 5.924, 22.564], [0.152, 4.136, 23.944], [1.471, 7.935, 18.419], [8.022, 9.29, 22.91], [9.536, 2.17, 24.232], [9.292, 0.992, 16.267], [9.861, 6.002, 20.694], [8.329, 0.33, 14.687], [7.019, 11.084, 22.908], [2.987, 9.333, 18.75], [9.556, 5.961, 24.285], [4.89, 10.162, 19.534], [5.036, 9.139, 22.126], [8.276, 5.725, 16.883], [2.457, 8.951, 20.67], [3.582, 7.514, 23.625], [3.948, 0.772, 22.811], [4.128, 1.976, 20.729], [7.014, 7.55, 21.865], [8.591, 9.615, 18.784], [2.832, 2.714, 16.769], [9.252, 7.574, 18.749], [0.328, 11.02, 23.838], [4.727, 3.479, 16.39], [4.919, 2.519, 12.806], [3.762, 9.962, 17.002], [9.793, 1.041, 18.626], [6.698, 9.006, 18.197], [4.963, 2.165, 17.897], [3.375, 0.526, 13.714], [7.256, 8.482, 13.714], [7.481, 4.951, 20.863], [8.053, 4.79, 13.723], [1.958, 10.154, 15.163], [-0.112, 7.417, 16.731], [4.439, 5.076, 17.371], [3.898, 5.314, 12.864], [2.872, 8.934, 11.968], [5.962, 7.145, 16.881], [1.808, 3.257, 15.202], [1.253, 0.175, 10.572], [4.672, 4.18, 19.837]]}, "run_times": ["melt and quench of 2 cells with the learned potential PET-MAD, 64 runs (163 atoms): 2,686 to 6,185 s each on 4 vCPUs (AMD EPYC).", "r²SCAN relaxation, 128 runs (163 atoms): 104 to 767 s each on 16 vCPUs (AMD EPYC, Intel Xeon).", "HSE06 single point, 4 runs (163 atoms): 394 to 766 s each on 16 vCPUs (AMD EPYC, Intel Xeon)."]}